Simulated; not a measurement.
{"formula": "CsICl2", "space_group": "R-3m", "property": "Seebeck coefficient against doping and temperature", "of": {"carriers": "holes"}, "method": {"name": "Boltzmann equation at a constant relaxation time, on HSE06's bands with spin–orbit coupling, as our own script fitted them to its levels and r²SCAN's", "program": "The DFT code and BoltzTraP2 26.3.1", "known_error": "In our only tests with gaps over 1 eV in r²SCAN, on three oxides and TiCoSb, whose gaps reach 2.2 eV, it fell short of all 14 measured coefficients, typically by a third."}, "notes": ["BoltzTraP2 interpolated the bands from 295 k-points that symmetry leaves distinct, and misses further points near the edges by about 1 meV.", "Each mass is that of one parabolic band with as many holes and the same conductivity or Seebeck coefficient.", "The values without an axis are for grains of all orientations side by side.", "While one sign of carrier conducts, the coefficient depends on how the relaxation time changes with energy, and not on its length. The second set of values has scattering in proportion to the density of states, which in doped crystals missed measurements by more, nearly always falling short, and sometimes had the wrong sign.", "Doping only moves the Fermi level in the static crystal's bands, which is crude at 10²¹ per cm³. Phonon drag and polarons are left out, and whether the crystal can be so doped or so heated isn't calculated.", "The remaining notes are on the crystal's structure and ground state.", "The gap of a halide in r²SCAN+rVV10 is typically 25 to 35% too narrow, by our tests."], "caution": "Some of these results are doubtful; see the notes after them.", "values": {"net_doping_per_cm3": [1e+18, 1e+19, 1e+20, 1e+21], "seebeck_coefficient_microvolt_per_K": {"300 K": [675, 478, 288, 122], "600 K": [761, 563, 366, 172], "900 K": [794, 595, 397, 199]}, "seebeck_coefficient_with_scattering_by_density_of_states_microvolt_per_K": {"300 K": [581, 384, 198, 90], "600 K": [707, 509, 315, 146], "900 K": [766, 568, 371, 185]}, "seebeck_coefficient_by_axis_microvolt_per_K": {"a": {"300 K": [698, 501, 309, 131], "600 K": [774, 575, 377, 180], "900 K": [802, 604, 405, 205]}, "c": {"300 K": [663, 465, 276, 116], "600 K": [753, 555, 358, 166], "900 K": [788, 590, 391, 194]}}, "conductivity_over_relaxation_time_1e18_per_ohm_m_s": {"300 K": [0.013, 0.13, 1.2, 12], "600 K": [0.011, 0.11, 1.1, 10], "900 K": [0.0099, 0.099, 0.98, 9.3]}, "conductivity_over_relaxation_time_by_axis_1e18_per_ohm_m_s": {"a": {"300 K": [0.0065, 0.065, 0.66, 7.1], "600 K": [0.0066, 0.066, 0.66, 6.5], "900 K": [0.0061, 0.061, 0.61, 6.0]}, "c": {"300 K": [0.025, 0.25, 2.4, 21], "600 K": [0.02, 0.2, 2.0, 18], "900 K": [0.017, 0.17, 1.7, 16]}}, "fermi_level_below_the_valence_band_top_eV": {"300 K": [-0.13, -0.07, -0.01, 0.08], "600 K": [-0.33, -0.21, -0.09, 0.05], "900 K": [-0.54, -0.36, -0.18, 0.01]}, "conductivity_mass_in_electron_masses": {"300 K": [2.2, 2.2, 2.3, 2.4], "600 K": [2.5, 2.5, 2.6, 2.7], "900 K": [2.9, 2.9, 2.9, 3.0]}, "seebeck_mass_in_electron_masses": {"300 K": [4.1, 4.1, 4.3, 4.6], "600 K": [4.0, 4.0, 4.0, 3.7], "900 K": [3.4, 3.4, 3.4, 3.2]}, "highest_power_factor_over_relaxation_time_1e10_W_per_m_K2_s": {"300 K": 18, "600 K": 31, "900 K": 37}, "doping_at_that_power_factor_per_cm3": {"300 K": 7e+20, "600 K": 1e+21, "900 K": 1e+21}, "seebeck_coefficient_at_that_power_factor_microvolt_per_K": {"300 K": 147, "600 K": 175, "900 K": 199}, "gap_of_these_bands_eV": 3.18}, "structure": {"cell": {"a": 6.219, "c": 12.279}, "sites": [["Cs", "3a", 0, 0, 0], ["I", "3b", 0, 0, 0.5], ["Cl", "6c", 0, 0, 0.2919]], "relaxed_in": "r²SCAN+rVV10", "starting_structure": "a measured one from the Crystallography Open Database"}, "ground_state": {"method": "r²SCAN+rVV10", "program": "dft", "energy_above_hull_meV_per_atom": 0, "magnetic_order": "none"}, "notes_on_the_results": {"notes": ["The bands are r²SCAN's, corrected by a fit to HSE06's own levels at 58 k-points. Near the edges the fit misses a point that is left out of it by about 1 meV, on average.", "The bands have a gap of 3.18 eV, against a gap of 2.39 eV in r²SCAN with spin–orbit coupling.", "Within 0.3 eV of their top, the valence bands have maxima at the zone-boundary point k = (0, 0, 1.5) (one valley). Here k is in the reciprocal axes of the conventional cell. Valleys with a barrier of under 15 meV between them count as one.", "The highest power factor is sought among the dopings of 10¹⁷ to 10²¹ per cm³ that give the coefficient the carriers' own sign, and leave the Fermi level within 0.5 eV of the gap. At 900 K it is still rising at one of those limits."]}, "run_times": {"this_property": ["r²SCAN single point, 2 runs (4 atoms): 6 s (80 k-points) and 8 s (7×7×7 k-mesh) on 4 vCPUs (AMD EPYC).", "r²SCAN single point with band energies, 3 runs (4 atoms, 80 k-points): from 5 s (bands at 12 k-points) to 8 s (bands at 71 k-points) on 4 vCPUs (AMD EPYC), summing to 19 s.", "r²SCAN+SOC single point with band energies, 5 runs (4 atoms, 80 k-points): from 11 s (bands at 1 k-point) to 23 s (bands at 56 k-points) on 4 vCPUs, summing to 75 s.", "r²SCAN+SOC single point with band energies (4 atoms, 80 k-points, bands at 222 k-points): 14 s on 16 vCPUs (AMD EPYC).", "Gaussian-process model of a hybrid's correction to the bands, 3 runs: 1 to 2 s each on 4 vCPUs (AMD EPYC), summing to 5 s.", "HSE06+SOC single point with band energies, 2 runs (4 atoms, 50 k-points, light settings): 42 s (bands at 28 k-points) and 43 s (bands at 20 k-points) on 16 vCPUs (AMD EPYC).", "BoltzTraP2, band interpolation and Boltzmann transport (4 atoms, 3 bands, 295 irreducible k-points): 5 s on 4 vCPUs (AMD EPYC).", "BoltzTraP2, band interpolation and search for valleys (4 atoms, 3 bands, 295 irreducible k-points): 4 s on 4 vCPUs (AMD EPYC).", "Together these used 35 vCPU-minutes."]}}